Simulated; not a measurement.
{"material": "Bi(0001) on Ni₂Si(101) (Co₂Si structure)", "family": "metal films on silicides and a germanide", "design": {"metal": "Bi(0001)", "substrate": "Ni2Si(101)"}, "interface": "Bi(0001) on Ni₂Si(101) (Co₂Si structure)", "metal_structure": "α-arsenic", "model": "A clean film on a clean face, at 0 K. It is strained to a common cell with at least six of its atoms to a layer, and never to a smaller one or a multiple of that, even where the two lattices match, so it usually meets the face at many different sites. The work of adhesion is the work to part them, or twice the metal's surface energy if that is less. The contact angle follows from it by the Young–Dupré equation.", "method": "r²SCAN+rVV10 with PAW at 450 eV, in the DFT code. The learned potential PET-MAD searched for the face's reconstruction and the film's placing, and DFT relaxed the lowest that it found, with the ceramic's lower half held and the film's outer layers rigid. There is no dipole correction. Each material's crystal and surface energy, and an insulator's band edges, were calculated once beforehand, and aren't among this design's timed runs.", "check_against_measurements": {"summary": "No measurement of wetting was found for these crystals, so the values are unchecked. On insulating oxides and halides, the same method's changes were 0.73 J/m² off, against 0.84 for predicting none.", "properties": {}}, "warnings": ["To fit the cell, the film is strained by over 7% in one direction, far more than a thick film would hold. The work to part is that strained film's, while the metal's surface energy, which sets the contact angle and caps the work of adhesion, is the unstrained one.", "There is no spin–orbit coupling, which weakens the bonds of metallic bismuth, and lowers the conduction edge of a compound of lead or bismuth."], "caution": "Some of these results are doubtful; see the notes after them.", "work_of_adhesion_J_per_m2": 0.62, "work_to_part_J_per_m2": 1.46, "work_to_part_before_sides_relax_J_per_m2": 2.22, "work_to_part_by_PET_MAD_J_per_m2": 1.15, "given_back_as_sides_relax_J_per_m2": {"film": 0.67, "ceramic": 0.09}, "contact_angle_degrees": 0, "metal_surface_energy_J_per_m2": 0.31, "ceramic_surface_energy_mean_of_both_faces_J_per_m2": 2.36, "first_layer_above_highest_ceramic_atom_angstrom": 1.79, "first_layer_to_nearest_ceramic_atom": {"Bi–Si": {"least_angstrom": 2.93, "mean_angstrom": 3.26, "film_atoms": 7, "film_atoms_near_the_least": 3, "near_means_within_angstrom": 0.35}, "Bi–Ni": {"least_angstrom": 2.63, "mean_angstrom": 2.66, "film_atoms": 7, "film_atoms_near_the_least": 7, "near_means_within_angstrom": 0.35}}, "in_the_top_angstrom_of_a_cell_of_the_bare_face": "2 Si and 3 Ni", "area_angstrom2": 126.3, "film_principal_strains": [0.0803, -0.0566], "angle_as_laid_between_film_shortest_in_plane_bond_and_face_shortest_repeat_degrees": 33.5, "k_mesh": [4, 2, 1], "crystals": ["Ni₂Si is indexed in Pnma, with a = 4.908 Å, b = 3.693 Å, c = 6.997 Å, as DFT relaxed it. It started from the Crystallography Open Database's entry 2310985, which PET-MAD relaxed first.", "Bi is indexed in R-3m, with a = 4.521 Å, c = 12.034 Å, as DFT relaxed it. It started from the Crystallography Open Database's entry 9009658, which PET-MAD relaxed first."], "structure_relaxed_by_PET_MAD": {"cell_angstrom": [[0.0, -7.386, 0.0], [17.093, -3.693, 0.0], [0.0, 0.0, 34.056]], "elements": ["Si", "Si", "Si", "Si", "Ni", "Ni", "Ni", "Ni", "Ni", "Ni", "Ni", "Ni", "Ni", "Ni", "Ni", "Ni", "Si", "Si", "Si", "Si", "Ni", "Ni", "Ni", "Ni", "Ni", "Ni", "Ni", "Ni", "Si", "Si", "Si", "Si", "Ni", "Ni", "Ni", "Ni", "Ni", "Ni", "Ni", "Ni", "Ni", "Ni", "Ni", "Ni", "Si", "Si", "Si", "Si", "Si", "Si", "Si", "Si", "Ni", "Ni", "Ni", "Ni", "Ni", "Ni", "Ni", "Ni", "Ni", "Ni", "Ni", "Ni", "Si", "Si", "Si", "Si", "Ni", "Ni", "Ni", "Ni", "Ni", "Ni", "Ni", "Ni", "Si", "Si", "Si", "Si", "Ni", "Ni", "Ni", "Ni", "Ni", "Ni", "Ni", "Ni", "Ni", "Ni", "Ni", "Ni", "Si", "Si", "Si", "Si", "Si", "Si", "Si", "Si", "Ni", "Ni", "Ni", "Ni", "Ni", "Ni", "Ni", "Ni", "Ni", "Ni", "Ni", "Ni", "Si", "Si", "Si", "Si", "Ni", "Ni", "Ni", "Ni", "Ni", "Ni", "Ni", "Ni", "Si", "Si", "Si", "Si", "Ni", "Ni", "Ni", "Ni", "Ni", "Ni", "Ni", "Ni", "Ni", "Ni", "Ni", "Ni", "Si", "Si", "Si", "Si", "Bi", "Bi", "Bi", "Bi", "Bi", "Bi", "Bi", "Bi", "Bi", "Bi", "Bi", "Bi", "Bi", "Bi", "Bi", "Bi", "Bi", "Bi", "Bi", "Bi", "Bi", "Bi", "Bi", "Bi", "Bi", "Bi", "Bi", "Bi", "Bi", "Bi", "Bi", "Bi", "Bi", "Bi", "Bi", "Bi", "Bi", "Bi", "Bi", "Bi", "Bi", "Bi"], "positions_angstrom": [[3.982, -6.465, 5.5], [3.982, -2.772, 5.5], [12.528, -6.465, 5.5], [12.528, -2.772, 5.5], [5.593, -4.619, 5.728], [5.593, -8.312, 5.728], [14.14, -4.619, 5.728], [14.14, -8.312, 5.728], [1.741, -6.465, 6.047], [1.741, -2.772, 6.047], [10.288, -6.465, 6.047], [10.288, -2.772, 6.047], [8.188, -4.619, 5.968], [8.188, -8.312, 5.968], [16.735, -4.619, 5.968], [16.735, -8.312, 5.968], [6.932, -6.465, 5.98], [6.932, -2.772, 5.98], [15.478, -6.465, 5.98], [15.478, -10.159, 5.98], [3.382, -4.618, 6.659], [3.382, -0.925, 6.659], [11.929, -4.618, 6.659], [11.929, -8.312, 6.659], [5.081, -6.464, 7.516], [5.081, -2.771, 7.516], [13.627, -6.464, 7.516], [13.627, -10.158, 7.516], [1.294, -4.617, 7.457], [1.294, -0.924, 7.457], [9.841, -4.617, 7.457], [9.841, -8.311, 7.457], [17.025, -10.157, 7.761], [17.025, -6.464, 7.761], [8.478, -6.464, 7.761], [8.478, -2.771, 7.761], [6.675, -4.617, 7.993], [6.675, -8.31, 7.993], [15.221, -4.617, 7.993], [15.221, -8.31, 7.993], [2.605, -6.464, 8.396], [2.605, -2.771, 8.396], [11.151, -6.464, 8.396], [11.151, -2.771, 8.396], [4.388, -4.617, 8.668], [4.388, -8.31, 8.668], [12.935, -4.617, 8.668], [12.935, -8.31, 8.668], [6.897, -6.463, 9.381], [6.897, -2.77, 9.381], [15.443, -6.463, 9.381], [15.443, -10.157, 9.381], [0.116, -4.617, 9.55], [0.116, -0.924, 9.55], [8.663, -4.617, 9.55], [8.663, -8.31, 9.55], [4.588, -6.463, 10.061], [4.588, -2.77, 10.061], [13.135, -6.463, 10.061], [13.135, -10.157, 10.061], [2.656, -4.617, 10.109], [2.656, -0.924, 10.109], [11.203, -4.617, 10.109], [11.203, -8.31, 10.109], [1.299, -6.463, 10.306], [1.299, -2.77, 10.306], [9.846, -6.463, 10.306], [9.846, -2.77, 10.306], [6.222, -4.616, 10.574], [6.222, -8.31, 10.574], [14.768, -4.616, 10.574], [14.768, -8.31, 10.574], [7.839, -6.462, 11.473], [7.839, -2.769, 11.472], [16.396, -6.462, 11.462], [16.395, -10.158, 11.463], [4.254, -4.615, 11.789], [4.252, -0.927, 11.785], [12.799, -4.617, 11.786], [12.801, -8.309, 11.782], [2.895, -6.464, 11.966], [2.889, -2.773, 11.96], [11.436, -6.462, 11.962], [11.438, -2.772, 11.972], [0.958, -4.618, 11.96], [0.957, -0.923, 11.958], [9.496, -4.617, 11.963], [9.494, -8.304, 11.965], [5.471, -6.466, 12.427], [5.472, -2.77, 12.434], [14.036, -6.461, 12.399], [14.033, -10.159, 12.396], [7.187, -4.607, 12.703], [7.189, -8.318, 12.705], [15.748, -4.62, 12.686], [15.755, -8.306, 12.685], [1.047, -6.464, 13.332], [1.04, -2.769, 13.33], [9.59, -6.461, 13.345], [9.569, -2.762, 13.32], [2.824, -4.614, 13.693], [2.826, -0.933, 13.684], [11.374, -4.628, 13.693], [11.376, -8.301, 13.679], [7.305, -6.466, 14.092], [7.284, -2.767, 14.161], [15.831, -6.462, 14.122], [15.845, -10.158, 14.091], [5.432, -4.61, 14.206], [5.439, -8.323, 14.213], [13.989, -4.614, 14.165], [13.995, -8.309, 14.151], [4.105, -6.466, 14.43], [4.138, -2.772, 14.492], [12.688, -6.462, 14.411], [12.676, -2.767, 14.4], [0.379, -4.614, 14.522], [0.381, -0.927, 14.522], [8.947, -4.604, 14.533], [8.952, -8.31, 14.557], [2.039, -6.472, 15.38], [2.053, -2.763, 15.368], [10.646, -6.454, 15.373], [10.626, -2.761, 15.338], [7.05, -4.628, 15.871], [7.049, -8.284, 15.89], [15.557, -4.621, 15.904], [15.561, -8.289, 15.892], [5.711, -6.462, 16.052], [5.76, -2.77, 16.192], [14.246, -6.455, 16.081], [14.284, -10.143, 16.034], [3.682, -4.617, 16.086], [3.67, -0.918, 16.067], [12.272, -4.576, 16.088], [12.31, -8.321, 16.057], [8.386, -6.447, 16.358], [8.43, -2.751, 16.488], [16.911, -6.442, 16.422], [16.892, -10.171, 16.411], [1.389, -4.617, 16.549], [1.354, -0.918, 16.588], [9.984, -4.602, 16.564], [10.028, -8.292, 16.571], [12.364, -13.859, 17.968], [12.626, -10.212, 18.046], [8.773, -13.559, 18.975], [17.518, -14.204, 19.009], [16.752, -17.396, 19.026], [20.856, -13.851, 17.976], [20.992, -17.584, 18.042], [14.658, -14.299, 20.06], [14.397, -11.356, 20.608], [9.595, -16.63, 19.089], [21.855, -15.769, 20.751], [18.929, -11.655, 20.255], [6.889, -10.655, 18.697], [23.222, -18.487, 20.098], [14.479, -15.937, 22.932], [12.037, -12.244, 22.932], [9.596, -8.551, 22.932], [19.363, -15.937, 22.932], [16.921, -12.244, 22.932], [24.247, -15.937, 22.932], [21.805, -12.244, 22.932], [14.479, -13.475, 24.545], [12.037, -9.782, 24.545], [9.596, -13.475, 24.545], [19.363, -13.475, 24.545], [16.921, -17.168, 24.545], [24.247, -13.475, 24.545], [21.805, -17.168, 24.545], [16.921, -14.706, 26.943], [14.479, -11.013, 26.943], [12.037, -14.706, 26.943], [21.805, -14.706, 26.943], [19.363, -11.013, 26.943], [9.596, -11.013, 26.943], [24.247, -18.399, 26.943], [14.479, -15.937, 28.556], [12.037, -12.244, 28.556], [9.596, -8.551, 28.556], [19.363, -15.937, 28.556], [16.921, -12.244, 28.556], [24.247, -15.937, 28.556], [21.805, -12.244, 28.556]]}, "structure_relaxed_by_DFT": {"cell_angstrom": [[0.0, -7.386, 0.0], [17.093, -3.693, 0.0], [0.0, 0.0, 34.056]], "elements": ["Si", "Si", "Si", "Si", "Ni", "Ni", "Ni", "Ni", "Ni", "Ni", "Ni", "Ni", "Ni", "Ni", "Ni", "Ni", "Si", "Si", "Si", "Si", "Ni", "Ni", "Ni", "Ni", "Ni", "Ni", "Ni", "Ni", "Si", "Si", "Si", "Si", "Ni", "Ni", "Ni", "Ni", "Ni", "Ni", "Ni", "Ni", "Ni", "Ni", "Ni", "Ni", "Si", "Si", "Si", "Si", "Si", "Si", "Si", "Si", "Ni", "Ni", "Ni", "Ni", "Ni", "Ni", "Ni", "Ni", "Ni", "Ni", "Ni", "Ni", "Si", "Si", "Si", "Si", "Ni", "Ni", "Ni", "Ni", "Ni", "Ni", "Ni", "Ni", "Si", "Si", "Si", "Si", "Ni", "Ni", "Ni", "Ni", "Ni", "Ni", "Ni", "Ni", "Ni", "Ni", "Ni", "Ni", "Si", "Si", "Si", "Si", "Si", "Si", "Si", "Si", "Ni", "Ni", "Ni", "Ni", "Ni", "Ni", "Ni", "Ni", "Ni", "Ni", "Ni", "Ni", "Si", "Si", "Si", "Si", "Ni", "Ni", "Ni", "Ni", "Ni", "Ni", "Ni", "Ni", "Si", "Si", "Si", "Si", "Ni", "Ni", "Ni", "Ni", "Ni", "Ni", "Ni", "Ni", "Ni", "Ni", "Ni", "Ni", "Si", "Si", "Si", "Si", "Bi", "Bi", "Bi", "Bi", "Bi", "Bi", "Bi", "Bi", "Bi", "Bi", "Bi", "Bi", "Bi", "Bi", "Bi", "Bi", "Bi", "Bi", "Bi", "Bi", "Bi", "Bi", "Bi", "Bi", "Bi", "Bi", "Bi", "Bi", "Bi", "Bi", "Bi", "Bi", "Bi", "Bi", "Bi", "Bi", "Bi", "Bi", "Bi", "Bi", "Bi", "Bi"], "positions_angstrom": [[3.982, -6.465, 5.5], [3.982, -2.772, 5.5], [12.528, -6.465, 5.5], [12.528, -2.772, 5.5], [5.593, -4.619, 5.728], [5.593, -8.312, 5.728], [14.14, -4.619, 5.728], [14.14, -8.312, 5.728], [1.741, -6.465, 6.047], [1.741, -2.772, 6.047], [10.288, -6.465, 6.047], [10.288, -2.772, 6.047], [8.188, -4.619, 5.968], [8.188, -8.312, 5.968], [16.735, -4.619, 5.968], [16.735, -8.312, 5.968], [6.932, -6.465, 5.98], [6.932, -2.772, 5.98], [15.478, -6.465, 5.98], [15.478, -10.159, 5.98], [3.382, -4.618, 6.659], [3.382, -0.925, 6.659], [11.929, -4.618, 6.659], [11.929, -8.312, 6.659], [5.081, -6.464, 7.516], [5.081, -2.771, 7.516], [13.627, -6.464, 7.516], [13.627, -10.158, 7.516], [1.294, -4.617, 7.457], [1.294, -0.924, 7.457], [9.841, -4.617, 7.457], [9.841, -8.311, 7.457], [17.025, -10.157, 7.761], [17.025, -6.464, 7.761], [8.478, -6.464, 7.761], [8.478, -2.771, 7.761], [6.675, -4.617, 7.993], [6.675, -8.31, 7.993], [15.221, -4.617, 7.993], [15.221, -8.31, 7.993], [2.605, -6.464, 8.396], [2.605, -2.771, 8.396], [11.151, -6.464, 8.396], [11.151, -2.771, 8.396], [4.388, -4.617, 8.668], [4.388, -8.31, 8.668], [12.935, -4.617, 8.668], [12.935, -8.31, 8.668], [6.897, -6.463, 9.381], [6.897, -2.77, 9.381], [15.443, -6.463, 9.381], [15.443, -10.157, 9.381], [0.116, -4.617, 9.55], [0.116, -0.924, 9.55], [8.663, -4.617, 9.55], [8.663, -8.31, 9.55], [4.588, -6.463, 10.061], [4.588, -2.77, 10.061], [13.135, -6.463, 10.061], [13.135, -10.157, 10.061], [2.656, -4.617, 10.109], [2.656, -0.924, 10.109], [11.203, -4.617, 10.109], [11.203, -8.31, 10.109], [1.299, -6.463, 10.306], [1.299, -2.77, 10.306], [9.846, -6.463, 10.306], [9.846, -2.77, 10.306], [6.222, -4.616, 10.574], [6.222, -8.31, 10.574], [14.768, -4.616, 10.574], [14.768, -8.31, 10.574], [7.84, -6.457, 11.45], [7.837, -2.767, 11.458], [16.387, -6.458, 11.458], [16.386, -10.155, 11.456], [4.252, -4.62, 11.738], [4.248, -0.932, 11.728], [12.795, -4.614, 11.728], [12.801, -8.304, 11.736], [2.893, -6.47, 11.938], [2.882, -2.777, 11.942], [11.436, -6.456, 11.934], [11.444, -2.768, 11.948], [0.946, -4.618, 11.973], [0.942, -0.918, 11.97], [9.488, -4.611, 11.981], [9.486, -8.3, 11.986], [5.439, -6.48, 12.468], [5.434, -2.768, 12.468], [13.996, -6.447, 12.456], [14.0, -10.16, 12.448], [7.167, -4.611, 12.662], [7.174, -8.307, 12.668], [15.729, -4.615, 12.672], [15.74, -8.3, 12.66], [1.117, -6.462, 13.343], [1.083, -2.765, 13.335], [9.68, -6.456, 13.362], [9.665, -2.756, 13.341], [2.909, -4.626, 13.655], [2.903, -0.94, 13.647], [11.476, -4.63, 13.674], [11.468, -8.288, 13.652], [7.396, -6.452, 14.044], [7.372, -2.769, 14.07], [15.897, -6.462, 14.107], [15.916, -10.14, 14.069], [5.488, -4.621, 14.216], [5.509, -8.325, 14.241], [14.066, -4.607, 14.228], [14.059, -8.301, 14.184], [4.139, -6.476, 14.473], [4.185, -2.78, 14.522], [12.755, -6.454, 14.506], [12.724, -2.761, 14.46], [0.444, -4.612, 14.516], [0.415, -0.915, 14.501], [9.016, -4.596, 14.512], [9.011, -8.308, 14.532], [2.062, -6.476, 15.372], [2.097, -2.775, 15.324], [10.683, -6.451, 15.375], [10.663, -2.762, 15.352], [7.119, -4.641, 15.823], [7.123, -8.293, 15.869], [15.622, -4.616, 15.934], [15.636, -8.287, 15.867], [5.795, -6.462, 16.02], [5.848, -2.783, 16.151], [14.328, -6.459, 16.145], [14.344, -10.129, 16.05], [3.706, -4.65, 16.063], [3.686, -0.914, 16.037], [12.306, -4.57, 16.101], [12.332, -8.312, 16.035], [8.414, -6.456, 16.34], [8.436, -2.783, 16.408], [16.966, -6.444, 16.393], [16.937, -10.165, 16.402], [1.455, -4.619, 16.561], [1.409, -0.939, 16.564], [10.036, -4.598, 16.554], [10.065, -8.293, 16.558], [12.352, -13.856, 17.965], [12.655, -10.222, 18.063], [8.764, -13.217, 18.89], [17.827, -14.037, 18.926], [16.664, -17.304, 18.944], [20.971, -13.855, 17.922], [21.13, -17.637, 18.014], [14.877, -14.453, 19.676], [14.442, -11.5, 20.39], [9.779, -16.422, 19.15], [21.808, -15.7, 20.53], [18.985, -11.37, 20.226], [7.022, -10.394, 18.715], [23.394, -18.465, 20.032], [14.447, -16.002, 22.593], [12.005, -12.309, 22.593], [9.563, -8.616, 22.593], [19.331, -16.002, 22.593], [16.889, -12.309, 22.593], [24.214, -16.002, 22.593], [21.773, -12.309, 22.593], [14.447, -13.54, 24.206], [12.005, -9.847, 24.206], [9.563, -13.54, 24.206], [19.331, -13.54, 24.206], [16.889, -17.233, 24.206], [24.214, -13.54, 24.206], [21.773, -17.233, 24.206], [16.889, -14.771, 26.604], [14.447, -11.078, 26.604], [12.005, -14.771, 26.604], [21.773, -14.771, 26.604], [19.331, -11.078, 26.604], [9.563, -11.078, 26.604], [24.214, -18.464, 26.604], [14.447, -16.002, 28.217], [12.005, -12.309, 28.217], [9.563, -8.616, 28.217], [19.331, -16.002, 28.217], [16.889, -12.309, 28.217], [24.214, -16.002, 28.217], [21.773, -12.309, 28.217]]}, "work_of_adhesion_is_capped": "The calculated work to part is larger than the metal's own work of cohesion, so the work of adhesion is the latter. The work to part is the interface's, and a margin of under about 0.1 J/m² doesn't settle which would break first.", "notes_on_the_results": {"warnings": ["The first layer's atoms have moved sideways against one another by 1.3 Å in rms, so that layer has turned or rearranged under the rest of the film, and the results are for that structure. In PET-MAD this placing takes 1.15 J/m² to part, against a median of 1.10 for all 16.", "Relaxed from where they part, the two sides would give 1.61 J/m². The work to part is less, since a side lies lower when it's relaxed as it was first made.", "In every placing that PET-MAD tried, some atom left its layer, so this interface is not abrupt."]}, "run_times": ["search of a film's placings with PET-MAD (186 atoms): 405 s on 16 vCPUs (AMD EPYC).", "r²SCAN+rVV10 relaxation of a slab (186 atoms): 1,050 s on 60 vCPUs (AMD EPYC).", "r²SCAN+rVV10 relaxation of a slab, 5 runs (42 to 144 atoms): 60 to 940 s each on 16 vCPUs (AMD EPYC, Intel Xeon)."]}